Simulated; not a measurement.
{"formula": "Pd14InGa", "space_group": "P4/mmm", "property": "orbital make-up of the electronic states", "method": {"name": "r²SCAN, with Löwdin's projections of the states", "program": "our DFT code", "known_error": "In our tests on 61 crystals, our DFT code and VASP agreed within 0.05 eV on a centre and 1 point on a share nine times in ten, but another choice of orbitals often changes a share by 10 to 60% of itself, and typically moves a centre by 0.1 eV, or by 0.3 for an early metal's d and 0.7 for a metal's p."}, "notes": ["Our DFT code projects the states on free atoms' orbitals, made orthogonal by Löwdin's method, and our own script averages over energy, so counts and shares are approximate.", "A shell's centre is the mean energy of the middle 80% of its filled states, over all its element's atoms, and its marks are the means around their 10% and 90% points. Its count includes its share of the bonds, so a formally empty shell has one too.", "Energies are from the Fermi level, and states are counted down to −12 eV, or −17 for In 5s, In 5p, Ga 4s and Ga 4p. A shell may have gaps between its marks, so its centre is a mean and needn't be a level. Weight in a distant band can pull a mark far out, and the centre too.", "Densities of states are of both spins, and are converged to about 5%, except beside narrow peaks and in dips. Those at the Fermi level are averaged over about 0.1 eV, so beside a steep edge they take in its tail.", "The rest of the states lies in shells that aren't named, such as most elements' outer s, or in no orbital, as between the atoms. Most metals' empty p shells aren't projected on, so their neighbours' counts and shares take in part of that weight.", "These states are calculated without spin–orbit coupling, which would split In 5p."], "structure": {"cell": {"a": 5.592, "c": 7.728}, "sites": [["Pd", "1a", 0, 0, 0], ["Pd", "1c", 0.5, 0.5, 0], ["Pd", "2e", 0, 0.5, 0.5], ["Pd", "2f", 0, 0.5, 0], ["Pd", "8r", 0.2532, 0.2532, 0.2527], ["In", "1b", 0, 0, 0.5], ["Ga", "1d", 0.5, 0.5, 0.5]], "relaxed_in": "r²SCAN", "starting_structure": "a calculated one from the Alexandria database"}, "values": {"filled_shells": {"Pd 4d": {"electrons_per_atom": 9.3, "centre_eV": -2.53, "lower_mark_eV": -4.5, "upper_mark_eV": -0.6}, "In 5s": {"electrons_per_atom": 1.1, "centre_eV": -6.44, "lower_mark_eV": -8.0, "upper_mark_eV": -1.5}, "In 5p": {"electrons_per_atom": 1.9, "centre_eV": -3.84, "lower_mark_eV": -5.6, "upper_mark_eV": -1.3}, "Ga 4s": {"electrons_per_atom": 1.2, "centre_eV": -6.85, "lower_mark_eV": -8.3, "upper_mark_eV": -1.6}, "Ga 4p": {"electrons_per_atom": 2.0, "centre_eV": -3.85, "lower_mark_eV": -5.6, "upper_mark_eV": -1.3}}, "states_at_the_fermi_level_per_eV_per_atom": 1.03, "mean_states_per_eV_per_atom_in_ranges_from_the_fermi_level": {"−1.5 to 0 eV": 1.67, "−0.3 to 0 eV": 1.5, "0 to 0.3 eV": 0.69, "0 to 1.5 eV": 0.38}, "shares_at_the_fermi_level_percent": {"Pd 4d": 92, "Ga 4p": 1, "In 5p": 1, "the rest": 5}, "states_at_the_fermi_level_per_eV_per_atom_of_its_element": {"Pd 4d": 1.07, "In 5s": 0.055, "In 5p": 0.18, "Ga 4s": 0.063, "Ga 4p": 0.2}}, "ground_state": {"method": "r²SCAN", "program": "our DFT code", "energy_above_hull_meV_per_atom": 17, "magnetic_order": "none"}, "notes_on_the_results": {"notes": ["Within 1.5 eV of the Fermi level the density of states, per eV and atom and averaged over about 0.1 eV, is highest (2.13) at −1.45 eV. Within 1.5 eV of the Fermi level it is lowest (0.23) at the upper end of that range."]}, "run_times": {"this_property": ["Our DFT code, r²SCAN single point with density of states (16 atoms, 245 k-points, 1,296-point k-mesh for the density of states): 38 s on 16 vCPUs (Intel Xeon)."]}}